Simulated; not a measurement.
{"formula": "SrSi6", "space_group": "Cmcm", "property": "surface energy and work function", "of": {"face": "(0 0 1)", "termination": "half a plane of Sr, with Si at 1.20 Å beneath it as cut"}, "method": {"name": "r²SCAN on a slab", "program": "dft", "known_error": "In our r²SCAN tests, work functions were 0.2 eV too low on average and up to 0.7 (37 faces of 16 crystals), and five elements' mean surface energies within 21% of measurement; compounds' are untested."}, "notes": ["The surface stress is rough: in our test on one face of a metal, it went from 0.8 to 1.9 N/m with the mesh and the thickness.", "The cut leaves half of one plane on each side, and a face that ends in a whole plane can have very different values.", "The cut breaks 39.2 Sr–Si (3.16 to 3.54 Å) and 4.4 Si–Si (2.40 Å) bonds per nm², for the two new faces together.", "The slab is bare and stoichiometric. A learned potential (PET-OMat) chose its cut and starting positions, from which r²SCAN relaxed it. A reconstruction may have been missed, and no other thickness was tried."], "structure": {"cell": {"a": 4.471, "b": 10.272, "c": 11.758}, "sites": [["Sr", "4c", 0, 0.227, 0.25], ["Si", "8f", 0, 0.0581, 0.6479], ["Si", "8f", 0, 0.2533, 0.5383], ["Si", "8f", 0, 0.4774, 0.5998]], "relaxed_in": "r²SCAN", "starting_structure": "a calculated one from the Materials Project", "slab": {"atoms": 28, "thickness_A": 11.8, "surface_cell": {"a": 5.6, "b": 8.45, "gamma": 76.1}}}, "values": {"surface_energy_J_per_m2": 0.71, "work_function_eV": 2.88, "tensile_surface_stress_averaged_over_directions_N_per_m": 3.1, "outer_atoms_move_out_from_slab_middle_A": {"Sr": -0.1}}, "ground_state": {"method": "r²SCAN", "program": "dft", "energy_above_hull_meV_per_atom": 105, "magnetic_order": "none"}, "run_times": {"this_property": ["The learned potential PET-OMat, first guess at the structure, which DFT may not use (14 atoms): 8 s on 4 vCPUs (AMD EPYC).", "The learned potential PET-OMat, screening and relaxations of candidate slabs, 3 runs (at most 112 atoms): from 26 s (1 face) to 4.5 min (14 faces) on 16 vCPUs, summing to 5.4 min.", "r²SCAN relaxation in a fixed cell, 4 runs (cell with vacuum): from 27 s (28 atoms, 35 k-points, 6 steps) to 57 s (42 atoms, 28 k-points, 8 steps) on 16 vCPUs (AMD EPYC), summing to 3.1 min.", "r²SCAN single point, 7 runs: from 22 s (14 atoms, 800 k-points) to 45 s (28 atoms, 420 k-points) on 16 vCPUs (AMD EPYC), summing to 4.3 min.", "Together these used 3.4 vCPU-hours.", "These runs were for 4 cuts of its faces together."]}}